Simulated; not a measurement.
{"formula": "CuAl5Te8", "space_group": "C2", "property": "Pockels effect", "method": {"name": "r²SCAN perturbation theory for χ⁽²⁾, the Raman tensors and the Born charges, and r²SCAN+rVV10 finite displacements for the vibrations at Γ, in a clamped cell at 0 K and at low optical frequency", "program": "The DFT code, with our own scripts for combining those by Veithen, Gonze and Ghosez's formula", "known_error": "In our tests on three crystals whose gaps in r²SCAN are under 1.5 eV, CdSe's r was 0.9 times the measured one, GaAs's 1.4 times, and CuCl's had the wrong sign."}, "notes": ["r is in Voigt's notation, with x, y and z along a, b and c. Symmetry gives the entries that aren't listed, and all change sign in the inverted crystal.", "Each largest value is over all polarisations of the light and directions of the field. The field's sense, which isn't given, is the one that makes r positive, and its parts' signs follow that.", "A field E changes the refractive index n by −n³rE/2.", "Copper's filled 3d levels lie too high in r²SCAN, which often makes the gap far too narrow, so the electrons' response may be several times too large.", "The electrons' and the ions' parts are given for the six largest entries only.", "The values leave out spin–orbit coupling.", "The remaining notes are on the crystal's structure and ground state.", "r²SCAN+rVV10 puts Cu's and Ag's filled d levels too high, so such a compound's gap is typically 0.6 to 1.1 eV too narrow, and can close.", "With spin–orbit coupling a gap in r²SCAN+rVV10 is usually too narrow, so it needn't be nearer the real one than the gap without."], "values": {"largest_r_pm_per_V": 3.33, "largest_n3r_pm_per_V": 71.9, "largest_n3r_over_the_permittivity_along_the_field_pm_per_V": 7.31, "of_the_largest_r": {"light_polarised": "at θ = 90° from z and φ = 36° from x", "field": "at θ = 90° from z and φ = −142° from x", "electrons_part_pm_per_V": 3.07, "ions_part_pm_per_V": 0.27, "clamped_permittivity_along_the_field": 9.86, "vibrations_that_give_most": [{"frequency_cm-1": 258, "part_pm_per_V": -0.17, "kinetic_energy": "84% on Al and 16% on Te"}, {"frequency_cm-1": 67, "part_pm_per_V": 0.13, "kinetic_energy": "85% on Te"}, {"frequency_cm-1": 101, "part_pm_per_V": 0.13, "kinetic_energy": "91% on Te"}]}, "r_pm_per_V": {"r12": 2.84, "r61": 2.75, "r32": -2.68, "r43": -2.61, "r22": 0.62, "r52": 0.02, "r63": 0.01, "r41": 0.01}, "electrons_parts_pm_per_V": {"r12": 2.57, "r61": 2.56, "r32": -2.42, "r43": -2.39, "r22": 0.54, "r52": -0.05}, "ions_parts_pm_per_V": {"r12": 0.27, "r61": 0.19, "r32": -0.26, "r43": -0.22, "r22": 0.08, "r52": 0.08}, "refractive_indices_for_light_polarised": {"at θ = 11° from z and φ = 0° from x": 2.771, "at θ = 79° from z and φ = 180° from x": 2.783, "along b": 2.787}}, "structure": {"cell": {"a": 8.445, "b": 11.824, "c": 8.45, "beta": 89.91}, "sites": [["Cu", "2a", 0, 0, 0], ["Al", "2a", 0, 0.488, 0], ["Al", "2b", 0, 0.0107, 0.5], ["Al", "2b", 0, 0.499, 0.5], ["Al", "4c", 0.237, 0.2493, 0.7545], ["Te", "4c", 0.009, 0.6318, 0.7524], ["Te", "4c", 0.0194, 0.1299, 0.2441], ["Te", "4c", 0.243, 0.8686, 0.9879], ["Te", "4c", 0.2466, 0.8678, 0.5146]], "relaxed_in": "r²SCAN+rVV10", "starting_structure": "a guess, made by putting other elements into another crystal's structure, and relaxing or resizing it with learned potentials"}, "ground_state": {"method": "r²SCAN+rVV10", "program": "dft", "energy_above_hull_meV_per_atom": 0, "magnetic_order": "none"}, "notes_on_the_results": {"notes": ["The electrons' response keeps r²SCAN's own gap, which is about 1.2 eV on its k-mesh, though a mesh can miss the band edges. The cell is clamped, as above its acoustic resonances, so the part that a piezoelectric strain adds is left out.", "The product n³r is largest for about the same light and field as r.", "The ratio of n³r to the clamped permittivity along the field is largest for about the same light and field as r."]}, "run_times": {"this_property": ["r²SCAN DFPT Raman tensors and χ⁽²⁾ with their ground state (14 atoms, 48 k-points, 294-point k-mesh for the density and further k-points of its own for the field's response): 28 min on 16 vCPUs (Intel Xeon).", "r²SCAN+rVV10 finite-difference Γ-point phonons with their ground state (14 atoms, 63 k-points): 8.2 min on 16 vCPUs (Intel Xeon).", "r²SCAN DFPT permittivity and Born charges with their ground state (14 atoms, 63 k-points, further k-points of its own for the field's response): 1.9 min on 16 vCPUs (Intel Xeon).", "Together these used 10 vCPU-hours."]}}